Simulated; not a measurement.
{"formula": "Rb4Au6S5", "space_group": "P-62c", "property": "band gap under pressure", "method": {"name": "r²SCAN+rVV10, from cells of slightly less and more volume with the shape and atoms relaxed, at 0 K", "program": "dft", "known_error": "In our tests of r²SCAN on nine mostly stiff crystals without moments, the gap's dE/d ln V was on average 1.0 eV from the measured one and its dE/dP 7 meV per GPa, though a soft crystal's error per GPa can be many times that."}, "notes": ["The slopes leave out spin–orbit coupling, which can change them.", "The remaining notes are on the crystal's structure and ground state.", "The gap in r²SCAN+rVV10 is typically 20 to 30% too narrow, by our tests.", "With spin–orbit coupling a gap in r²SCAN+rVV10 is usually too narrow, so it needn't be nearer the real one than the gap without."], "caution": "The crystal's structure or ground state is in some doubt; see the notes after the results.", "values": {"gap_slope_with_pressure_meV_per_GPa": -48.3, "gap_slope_with_log_volume_eV": 1.1, "least_direct_gap_slope_with_log_volume_eV": 1.1, "hydrostatic_bulk_modulus_GPa": 22.7}, "structure": {"cell": {"a": 9.891, "c": 9.851}, "sites": [["Rb", "2a", 0, 0, 0], ["Rb", "6h", 0.0676, 0.4199, 0.25], ["Au", "12i", 0.1659, 0.7148, 0.5874], ["S", "4f", "1/3", "2/3", 0.0435], ["S", "6h", 0.2615, 0.2301, 0.25]], "relaxed_in": "r²SCAN+rVV10", "starting_structure": "a measured one from the Crystallography Open Database"}, "ground_state": {"method": "r²SCAN+rVV10", "program": "dft", "energy_above_hull_meV_per_atom": 0, "band_gap_eV": 1.82, "band_gap_with_spin_orbit_eV": 1.72, "magnetic_order": "none"}, "notes_on_the_results": {"notes": ["With 2% less and more volume (steps of 0.02 in ln V), and the shape and atoms relaxed, the pressure changes by +0.49 and −0.42 GPa, which is a bulk modulus of 22.7 GPa. Each 1% of volume changes a by 0.31% and c by 0.39%.", "The r²SCAN+rVV10 gap changes by −21 meV when squeezed and by +23 meV when stretched, so dE/d ln V is 1.10 eV and dE/dP is −48.3 meV per GPa.", "The gap stays direct, so the least direct gap has nearly the same slope.", "The remaining notes are on the crystal's structure and ground state.", "Learned potentials relaxed some other structures of this formula and put them higher, and DFT didn't calculate them, so one may still be lower.", "The ground state's band edges weren't searched for again with spin–orbit coupling, so its gap with that may be too wide."]}, "run_times": {"this_property": ["r²SCAN+rVV10 relaxation in a fixed cell, 7 runs (30 atoms, 4×4×4 k-mesh): from 22 s (3 steps) to 1.8 min (4 steps) on 16 vCPUs, summing to 6.5 min.", "r²SCAN+rVV10 single point with band energies, 3 runs (30 atoms, 3×3×3 k-mesh, bands at 24 k-points): 18 to 32 s each on 16 vCPUs, summing to 68 s.", "Together these used 2.0 vCPU-hours."]}}